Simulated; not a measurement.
{"formula": "BaCu3In2", "space_group": "Cmcm", "property": "relaxed structure and formation energy", "method": {"name": "r²SCAN", "program": "dft", "known_error": "On alloys and other crystals with few anions or none in our tests, it missed measured formation enthalpies by 0.05 eV per atom and volumes by 1.5% on average. Its competing phases and elements may have used any of our builds. Put on one zero, their energies agreed within 0.13 meV per atom in nine of ten, but about one magnetic run in fifty ended in another state."}, "notes": ["The hull is built from a list of measured and predicted phases of these elements, in the same method. Most of those were relaxed by a learned potential and then loosely by DFT, which in a few left the potential's cell as it was.", "In our tests the cohesive energies of 22 transition metals missed by 0.4 eV per atom on average, and a compound carries its elements' errors in proportion.", "The states at the Fermi level are averaged over about 0.1 eV.", "A label such as Cu1 counts that element's sites, in the structure's order.", "The formation energy is relative to bcc Ba, fcc Cu and tetragonal In.", "Our list of phases has no other structure of this formula, so none was compared."], "structure": {"cell": {"a": 10.717, "b": 8.048, "c": 6.031}, "sites": [["Ba", "4c", 0, 0.1726, 0.25], ["Cu", "4c", 0, 0.5994, 0.25], ["Cu", "8g", 0.1753, 0.7861, 0.25], ["In", "8e", 0.3007, 0, 0]], "relaxed_in": "r²SCAN", "before_relaxation": {"source": "a guess, made by putting other elements into a known structure and scaling its cell", "space_group": "Cmcm", "cell": {"a": 11.081, "b": 8.489, "c": 5.607}, "sites": [["Ba", "4c", 0, 0.1673, 0.25], ["Cu", "4c", 0, 0.5773, 0.25], ["Cu", "8g", 0.1991, 0.7715, 0.25], ["In", "8e", 0.3028, 0, 0]]}}, "values": {"formation_energy_eV_per_atom": -0.162, "energy_above_hull_meV_per_atom": 165, "cohesive_energy_eV_per_atom": 3.25, "band_gap_eV": 0.0, "states_at_fermi_level_per_eV_per_atom": 0.44, "unenhanced_sommerfeld_coefficient_mJ_per_K2_per_mol_of_atoms": 1.04, "density_g_per_cm3": 7.12, "volume_Å3_per_atom": 21.67, "magnetic_order": "none", "dimensions_of_bonding": 3, "is_polar": false, "nearest_neighbours_Å": {"Cu–Cu": 2.41, "Cu–In": 2.65, "Ba–Cu": 3.43}, "neighbours": {"Ba": "11 Cu at 3.43 to 3.63 Å, 8 In (4 at 3.71 and 4 at 3.82 Å) and 2 Ba at 4.10 Å", "Cu1": "2 Cu at 2.41 Å (103° apart), 4 In at 2.73 Å and 3 Ba (1 at 3.43 and 2 at 3.53 Å) [2 more Cu at 3.41 Å]", "Cu2": "1 Cu at 2.41 Å, 4 In (2 at 2.65 and 2 at 2.76 Å) and 4 Ba (2 at 3.57, 1 at 3.60 and 1 at 3.63 Å) [2 more Cu at 3.46 Å]", "In": "6 Cu (2 at 2.65, 2 at 2.73 and 2 at 2.76 Å), 2 In at 3.02 Å and 4 Ba (2 at 3.71 and 2 at 3.82 Å)"}, "lowest_mixture_of_other_formulas": [{"formula": "BaIn2", "space_group": "Imma", "share_of_atoms": 0.5, "formation_energy_eV_per_atom": -0.655, "structure_is_from": "the Materials Project"}, {"formula": "Cu", "share_of_atoms": 0.5}], "energy_above_that_mixture_meV_per_atom": 165}, "notes_on_the_results": {"notes": ["DFT reaches this structure both by itself and after a learned potential has taken the relaxation's first steps. No distortion of lower symmetry was looked for, except any that an order of spins or orbitals brings, so the crystal may be unstable against one.", "No lower state came from starting with parallel spins."]}, "run_times": {"relaxation_and_ground_state": ["The learned potential PET-MAD, first guess at the structure, which DFT may not use (12 atoms): 12 s on 4 vCPUs (AMD EPYC).", "r²SCAN single point, 6 runs (12 atoms): from 12 s (144 k-points, light settings) to 27 s (336 k-points) on 4 vCPUs (AMD EPYC), summing to 1.9 min.", "r²SCAN relaxation, 3 runs (12 atoms): from 7 s (72 k-points, 4 steps) to 13 s (160 k-points, 6 steps) on 16 vCPUs (AMD EPYC), summing to 31 s.", "r²SCAN single point with band energies (12 atoms, 180 k-points, bands at 138 k-points): 24 s on 16 vCPUs (AMD EPYC).", "Together these used 23 vCPU-minutes."]}}